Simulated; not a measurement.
{"formula": "Hf2GeSb", "space_group": "P6_3/mmc", "property": "relaxed structure and formation energy", "method": {"name": "r²SCAN", "program": "dft", "known_error": "On compounds other than oxides and halides in our tests, it missed measured formation enthalpies by 0.06 eV per atom and volumes by 1.6% on average. Its competing phases and elements may have used any of our builds. Put on one zero, their energies agreed within 0.13 meV per atom in nine of ten, but about one magnetic run in fifty ended in another state."}, "notes": ["A learned potential took the relaxation's first steps, and DFT finished it. No distortion of lower symmetry was looked for, except any that an order of spins or orbitals brings, so the crystal may be unstable against one.", "The values with spin–orbit coupling rest on a further run, with no atom moved. All the others leave it out.", "The hull is built from a list of measured and predicted phases of these elements, in the same method. Most of those were relaxed by a learned potential and then loosely by DFT, which in a few left the potential's cell as it was.", "In our tests the cohesive energies of 22 transition metals missed by 0.4 eV per atom on average, and a compound carries its elements' errors in proportion.", "The states at the Fermi level are averaged over about 0.1 eV.", "The formation energy is relative to hcp Hf, diamond Ge and rhombohedral Sb.", "Our list of phases has no other structure of this formula, so none was compared."], "values": {"formation_energy_eV_per_atom": -0.702, "energy_above_hull_meV_per_atom": 0, "cohesive_energy_eV_per_atom": 5.49, "band_gap_eV": 0.0, "states_at_fermi_level_per_eV_per_atom": 0.52, "unenhanced_sommerfeld_coefficient_mJ_per_K2_per_mol_of_atoms": 1.23, "density_g_per_cm3": 10.41, "volume_Å3_per_atom": 21.99, "magnetic_order": "none", "formation_energy_with_spin_orbit_eV_per_atom": -0.704, "band_gap_with_spin_orbit_eV": 0.0, "states_at_fermi_level_with_spin_orbit_per_eV_per_atom": 0.53, "dimensions_of_bonding": 3, "is_polar": false, "nearest_neighbours_Å": {"Hf–Ge": 2.69, "Hf–Sb": 2.92}, "neighbours": {"Hf": "3 Ge at 2.69 Å and 3 Sb at 2.92 Å", "Ge": "6 Hf at 2.69 Å [octahedron, angles 86 to 94°]", "Sb": "6 Hf at 2.92 Å [trigonal prism]"}, "shortest_distances_of_other_pairs_Å": {"Hf–Hf": 3.68, "Ge–Ge": 3.92, "Sb–Sb": 3.92}, "lowest_mixture_of_other_formulas": [{"formula": "Hf5Ge4", "space_group": "Pnma", "share_of_atoms": 0.562, "formation_energy_eV_per_atom": -0.763, "structure_is_from": "the Materials Project"}, {"formula": "HfSb", "space_group": "Cmcm", "share_of_atoms": 0.219, "formation_energy_eV_per_atom": -0.624, "structure_is_from": "the Materials Project"}, {"formula": "Hf5Sb9", "space_group": "P4/n", "share_of_atoms": 0.219, "formation_energy_eV_per_atom": -0.498, "structure_is_from": "the Materials Project"}], "energy_above_that_mixture_meV_per_atom": -28}, "structure": {"cell": {"a": 3.924, "c": 13.189}, "sites": [["Hf", "4f", "1/3", "2/3", 0.6099], ["Ge", "2a", 0, 0, 0], ["Sb", "2c", "1/3", "2/3", 0.25]], "relaxed_in": "r²SCAN", "before_relaxation": {"source": "a guess, made by putting other elements into another crystal's structure, and relaxing or resizing it with learned potentials", "space_group": "P6_3/mmc", "cell": {"a": 3.88, "c": 13.268}, "sites": [["Hf", "4f", "1/3", "2/3", 0.6077], ["Ge", "2a", 0, 0, 0], ["Sb", "2c", "1/3", "2/3", 0.25]]}}, "notes_on_the_results": {"notes": ["The relaxed crystal is itself among the listed phases, one built by analogy with a form of Hf₂SbP.", "No lower state came from starting with parallel spins."]}, "run_times": {"relaxation_and_ground_state": ["The learned potential PET-MAD, first guess at the structure, which DFT may not use (8 atoms): 17 s on 4 vCPUs (AMD EPYC).", "r²SCAN single point, 5 runs (8 atoms): from 10 s (243 k-points, light settings) to 21 s (676 k-points) on 4 vCPUs (AMD EPYC), summing to 72 s.", "r²SCAN relaxation (8 atoms, 300 k-points, 5 steps): 19 s on 4 vCPUs (AMD EPYC).", "r²SCAN relaxation (8 atoms, 676 k-points, 4 steps): 11 s on 16 vCPUs (AMD EPYC).", "r²SCAN single point with band energies (8 atoms, 300 k-points, bands at 123 k-points): 26 s on 4 vCPUs (AMD EPYC).", "r²SCAN single point with density of states (8 atoms, 192 k-points, 1,536-point k-mesh for the density of states): 23 s on 4 vCPUs (AMD EPYC).", "r²SCAN+SOC single point with density of states (8 atoms, 192 k-points, 1,536-point k-mesh for the density of states): 22 s on 16 vCPUs (AMD EPYC).", "Together these used 19 vCPU-minutes."]}}